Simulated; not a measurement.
{"series": "on hydroxylated wurtzite ZnO(0001), with 5.6 bridging OH per nm²: a precursor of Sn binds at O–H and loses NMe₂ as HNMe₂", "what_changes": "the rest of the precursor", "about": "These values are gathered from the members' own records, and the series may have further members that aren't given here. A pair of members is compared in the methods that have both. The methods disagree on it if two put it in opposite orders, each by more than any stated margin, and it's otherwise too close to tell if one is within that margin. Signs are counted likewise. A percentage is null where the mean size is within the margin. Agreement between methods doesn't show that they're right.", "quantities": [{"quantity": "the barrier from the lowest earlier minimum on the surface to the saddle, in eV", "methods_and_checks": ["Plane-wave PAW DFT on slabs in the DFT code, with no zero-point terms. A learned potential proposed the structures, r²SCAN+rVV10 converged them, and any other method is a single point on those. This sort of step missed our check against measurements. Against 4 measured apparent activation energies, of silanes with silica's OH and of water with Al–CH₃, with zero-point terms added, r²SCAN+rVV10 was off by 0.27 eV on average (31% of their mean size), and too low in 2. On the same structures the error was 0.26 eV (30%) in HSE06-D3(BJ), 0.28 eV (33%) in rev-vdW-DF2, 0.48 eV (56%) in RPBE. Of 5 differences over 0.3 eV between those cases, r²SCAN+rVV10 had the right sign in 3, and was off by 0.45 eV (55%) on average. One reference was measured in supercritical CO₂, and one is our slope through two measured rates. No barrier of a metal precursor, or on a nitride, was checked. As a rough test of energies, one molecule's ligand exchanges in r²SCAN+rVV10 released this share of a whole cycle's measured heat, which includes the film's condensation: 72% for Al₂O₃. RPBE has no dispersion term, so can put a state that dispersion binds, as it does a large adsorbed molecule, far too high. The methods' agreement is therefore also counted without it."], "members": [{"member": "Sn(iPr)(NMe₂)₃", "note": "Its own record lists a doubt. Its largest rise ends at a product far above its lowest.", "r²SCAN+rVV10": 0.22, "HSE06-D3(BJ)": 0.18, "rev-vdW-DF2": 0.11, "RPBE": -0.03}, {"member": "Sn(tBu)(NMe₂)₃", "r²SCAN+rVV10": 0.2, "HSE06-D3(BJ)": 0.17, "rev-vdW-DF2": 0.11, "RPBE": 0.0}, {"member": "SnMe(NMe₂)₃", "r²SCAN+rVV10": 0.28, "HSE06-D3(BJ)": 0.32, "rev-vdW-DF2": 0.28, "RPBE": 0.42}], "agreement": {"margin": 0.03, "all methods but RPBE": {"on_each_member's_sign": {"agree": 3, "disagree": 0}, "on_each_pair's_order": {"agree": 2, "disagree": 0, "too_close_to_tell": 1}}, "all methods": {"on_each_member's_sign": {"agree": 1, "disagree": 0, "too_close_to_tell": 2}, "on_each_pair's_order": {"agree": 2, "disagree": 0, "too_close_to_tell": 1}}, "HSE06-D3(BJ) against r²SCAN+rVV10": {"on_each_member's_sign": {"agree": 3, "disagree": 0}, "on_each_pair's_order": {"agree": 2, "disagree": 0, "too_close_to_tell": 1}, "mean_difference": -0.01, "mean_absolute_difference_as_percent_of_the_mean_size": 15.7, "mean_absolute_difference_in_changes_between_members_as_percent_of_their_mean_size": 100.0}, "rev-vdW-DF2 against r²SCAN+rVV10": {"on_each_member's_sign": {"agree": 3, "disagree": 0}, "on_each_pair's_order": {"agree": 2, "disagree": 0, "too_close_to_tell": 1}, "mean_difference": -0.0667, "mean_absolute_difference_as_percent_of_the_mean_size": 28.6, "mean_absolute_difference_in_changes_between_members_as_percent_of_their_mean_size": 137.5}, "RPBE against r²SCAN+rVV10": {"on_each_member's_sign": {"agree": 1, "disagree": 0, "too_close_to_tell": 2}, "on_each_pair's_order": {"agree": 2, "disagree": 0, "too_close_to_tell": 1}, "mean_difference": -0.103, "mean_absolute_difference_as_percent_of_the_mean_size": 84.3, "mean_absolute_difference_in_changes_between_members_as_percent_of_their_mean_size": 487.5}}}, {"quantity": "the largest rise on the whole way from the reactants to the products, any desorption included, in eV", "methods_and_checks": ["Plane-wave PAW DFT on slabs in the DFT code, with no zero-point terms. A learned potential proposed the structures, r²SCAN+rVV10 converged them, and any other method is a single point on those. This sort of step missed our check against measurements. Against 4 measured apparent activation energies, of silanes with silica's OH and of water with Al–CH₃, with zero-point terms added, r²SCAN+rVV10 was off by 0.27 eV on average (31% of their mean size), and too low in 2. On the same structures the error was 0.26 eV (30%) in HSE06-D3(BJ), 0.28 eV (33%) in rev-vdW-DF2, 0.48 eV (56%) in RPBE. Of 5 differences over 0.3 eV between those cases, r²SCAN+rVV10 had the right sign in 3, and was off by 0.45 eV (55%) on average. One reference was measured in supercritical CO₂, and one is our slope through two measured rates. No barrier of a metal precursor, or on a nitride, was checked. As a rough test of energies, one molecule's ligand exchanges in r²SCAN+rVV10 released this share of a whole cycle's measured heat, which includes the film's condensation: 72% for Al₂O₃. RPBE has no dispersion term, so can put a state that dispersion binds, as it does a large adsorbed molecule, far too high. The methods' agreement is therefore also counted without it."], "members": [{"member": "Sn(iPr)(NMe₂)₃", "note": "Its own record lists a doubt. Its largest rise ends at a product far above its lowest.", "r²SCAN+rVV10": 0.75, "HSE06-D3(BJ)": 0.6, "rev-vdW-DF2": 0.59, "RPBE": 0.65}, {"member": "Sn(tBu)(NMe₂)₃", "r²SCAN+rVV10": 0.4, "HSE06-D3(BJ)": 0.44, "rev-vdW-DF2": 0.42, "RPBE": 0.87}, {"member": "SnMe(NMe₂)₃", "r²SCAN+rVV10": 0.53, "HSE06-D3(BJ)": 0.41, "rev-vdW-DF2": 0.41, "RPBE": 0.83}], "agreement": {"margin": 0.03, "all methods but RPBE": {"on_each_member's_sign": {"agree": 3, "disagree": 0}, "on_each_pair's_order": {"agree": 2, "disagree": 0, "too_close_to_tell": 1}}, "all methods": {"on_each_member's_sign": {"agree": 3, "disagree": 0}, "on_each_pair's_order": {"agree": 0, "disagree": 3}}, "HSE06-D3(BJ) against r²SCAN+rVV10": {"on_each_member's_sign": {"agree": 3, "disagree": 0}, "on_each_pair's_order": {"agree": 2, "disagree": 0, "too_close_to_tell": 1}, "mean_difference": -0.0767, "mean_absolute_difference_as_percent_of_the_mean_size": 18.5, "mean_absolute_difference_in_changes_between_members_as_percent_of_their_mean_size": 54.3}, "rev-vdW-DF2 against r²SCAN+rVV10": {"on_each_member's_sign": {"agree": 3, "disagree": 0}, "on_each_pair's_order": {"agree": 2, "disagree": 0, "too_close_to_tell": 1}, "mean_difference": -0.0867, "mean_absolute_difference_as_percent_of_the_mean_size": 17.9, "mean_absolute_difference_in_changes_between_members_as_percent_of_their_mean_size": 51.4}, "RPBE against r²SCAN+rVV10": {"on_each_member's_sign": {"agree": 3, "disagree": 0}, "on_each_pair's_order": {"agree": 0, "disagree": 3}, "mean_difference": 0.223, "mean_absolute_difference_as_percent_of_the_mean_size": 51.8, "mean_absolute_difference_in_changes_between_members_as_percent_of_their_mean_size": 162.9}}}, {"quantity": "the saddle's energy from the gas, in eV", "methods_and_checks": ["Plane-wave PAW DFT on slabs in the DFT code, with no zero-point terms. A learned potential proposed the structures, r²SCAN+rVV10 converged them, and any other method is a single point on those. This sort of step missed our check against measurements. Against 4 measured apparent activation energies, of silanes with silica's OH and of water with Al–CH₃, with zero-point terms added, r²SCAN+rVV10 was off by 0.27 eV on average (31% of their mean size), and too low in 2. On the same structures the error was 0.26 eV (30%) in HSE06-D3(BJ), 0.28 eV (33%) in rev-vdW-DF2, 0.48 eV (56%) in RPBE. Of 5 differences over 0.3 eV between those cases, r²SCAN+rVV10 had the right sign in 3, and was off by 0.45 eV (55%) on average. One reference was measured in supercritical CO₂, and one is our slope through two measured rates. No barrier of a metal precursor, or on a nitride, was checked. As a rough test of energies, one molecule's ligand exchanges in r²SCAN+rVV10 released this share of a whole cycle's measured heat, which includes the film's condensation: 72% for Al₂O₃. RPBE has no dispersion term, so can put a state that dispersion binds, as it does a large adsorbed molecule, far too high. The methods' agreement is therefore also counted without it."], "members": [{"member": "Sn(iPr)(NMe₂)₃", "note": "Its own record lists a doubt. Its largest rise ends at a product far above its lowest.", "r²SCAN+rVV10": -2.02, "HSE06-D3(BJ)": -1.95, "rev-vdW-DF2": -1.58, "RPBE": 0.62}, {"member": "Sn(tBu)(NMe₂)₃", "r²SCAN+rVV10": -1.83, "HSE06-D3(BJ)": -1.74, "rev-vdW-DF2": -1.42, "RPBE": 0.87}, {"member": "SnMe(NMe₂)₃", "r²SCAN+rVV10": -1.8, "HSE06-D3(BJ)": -1.67, "rev-vdW-DF2": -1.34, "RPBE": 0.83}], "agreement": {"margin": 0.03, "all methods but RPBE": {"on_each_member's_sign": {"agree": 3, "disagree": 0}, "on_each_pair's_order": {"agree": 2, "disagree": 0, "too_close_to_tell": 1}}, "all methods": {"on_each_member's_sign": {"agree": 0, "disagree": 3}, "on_each_pair's_order": {"agree": 2, "disagree": 1}}, "HSE06-D3(BJ) against r²SCAN+rVV10": {"on_each_member's_sign": {"agree": 3, "disagree": 0}, "on_each_pair's_order": {"agree": 2, "disagree": 0, "too_close_to_tell": 1}, "mean_difference": 0.0967, "mean_absolute_difference_as_percent_of_the_mean_size": 5.1, "mean_absolute_difference_in_changes_between_members_as_percent_of_their_mean_size": 27.3}, "rev-vdW-DF2 against r²SCAN+rVV10": {"on_each_member's_sign": {"agree": 3, "disagree": 0}, "on_each_pair's_order": {"agree": 2, "disagree": 0, "too_close_to_tell": 1}, "mean_difference": 0.437, "mean_absolute_difference_as_percent_of_the_mean_size": 23.2, "mean_absolute_difference_in_changes_between_members_as_percent_of_their_mean_size": 22.7}, "RPBE against r²SCAN+rVV10": {"on_each_member's_sign": {"agree": 0, "disagree": 3}, "on_each_pair's_order": {"agree": 2, "disagree": 0, "too_close_to_tell": 1}, "mean_difference": 2.66, "mean_absolute_difference_as_percent_of_the_mean_size": 141.1, "mean_absolute_difference_in_changes_between_members_as_percent_of_their_mean_size": 31.8}}}, {"quantity": "the adsorption energy, in eV", "methods_and_checks": ["Plane-wave PAW DFT on slabs in the DFT code, with no zero-point terms. A learned potential proposed the structures, r²SCAN+rVV10 converged them, and any other method is a single point on those. This sort of step missed our check against measurements. Against 4 measured apparent activation energies, of silanes with silica's OH and of water with Al–CH₃, with zero-point terms added, r²SCAN+rVV10 was off by 0.27 eV on average (31% of their mean size), and too low in 2. On the same structures the error was 0.26 eV (30%) in HSE06-D3(BJ), 0.28 eV (33%) in rev-vdW-DF2, 0.48 eV (56%) in RPBE. Of 5 differences over 0.3 eV between those cases, r²SCAN+rVV10 had the right sign in 3, and was off by 0.45 eV (55%) on average. One reference was measured in supercritical CO₂, and one is our slope through two measured rates. No barrier of a metal precursor, or on a nitride, was checked. As a rough test of energies, one molecule's ligand exchanges in r²SCAN+rVV10 released this share of a whole cycle's measured heat, which includes the film's condensation: 72% for Al₂O₃. RPBE has no dispersion term, so can put a state that dispersion binds, as it does a large adsorbed molecule, far too high. The methods' agreement is therefore also counted without it."], "members": [{"member": "Sn(iPr)(NMe₂)₃", "note": "Its own record lists a doubt. Its largest rise ends at a product far above its lowest.", "r²SCAN+rVV10": -2.24, "HSE06-D3(BJ)": -2.13, "rev-vdW-DF2": -1.69, "RPBE": 0.65}, {"member": "Sn(tBu)(NMe₂)₃", "r²SCAN+rVV10": -2.03, "HSE06-D3(BJ)": -1.92, "rev-vdW-DF2": -1.53, "RPBE": 0.87}, {"member": "SnMe(NMe₂)₃", "r²SCAN+rVV10": -2.08, "HSE06-D3(BJ)": -1.99, "rev-vdW-DF2": -1.62, "RPBE": 0.4}], "agreement": {"margin": 0.03, "all methods but RPBE": {"on_each_member's_sign": {"agree": 3, "disagree": 0}, "on_each_pair's_order": {"agree": 3, "disagree": 0}}, "all methods": {"on_each_member's_sign": {"agree": 0, "disagree": 3}, "on_each_pair's_order": {"agree": 2, "disagree": 1}}, "HSE06-D3(BJ) against r²SCAN+rVV10": {"on_each_member's_sign": {"agree": 3, "disagree": 0}, "on_each_pair's_order": {"agree": 3, "disagree": 0}, "mean_difference": 0.103, "mean_absolute_difference_as_percent_of_the_mean_size": 4.9, "mean_absolute_difference_in_changes_between_members_as_percent_of_their_mean_size": 9.5}, "rev-vdW-DF2 against r²SCAN+rVV10": {"on_each_member's_sign": {"agree": 3, "disagree": 0}, "on_each_pair's_order": {"agree": 3, "disagree": 0}, "mean_difference": 0.503, "mean_absolute_difference_as_percent_of_the_mean_size": 23.8, "mean_absolute_difference_in_changes_between_members_as_percent_of_their_mean_size": 42.9}, "RPBE against r²SCAN+rVV10": {"on_each_member's_sign": {"agree": 0, "disagree": 3}, "on_each_pair's_order": {"agree": 2, "disagree": 1}, "mean_difference": 2.76, "mean_absolute_difference_as_percent_of_the_mean_size": 130.2, "mean_absolute_difference_in_changes_between_members_as_percent_of_their_mean_size": 200.0}}}, {"quantity": "the reaction energy, in eV", "methods_and_checks": ["Plane-wave PAW DFT on slabs in the DFT code, with no zero-point terms. A learned potential proposed the structures, r²SCAN+rVV10 converged them, and any other method is a single point on those. This sort of step missed our check against measurements. Against 4 measured apparent activation energies, of silanes with silica's OH and of water with Al–CH₃, with zero-point terms added, r²SCAN+rVV10 was off by 0.27 eV on average (31% of their mean size), and too low in 2. On the same structures the error was 0.26 eV (30%) in HSE06-D3(BJ), 0.28 eV (33%) in rev-vdW-DF2, 0.48 eV (56%) in RPBE. Of 5 differences over 0.3 eV between those cases, r²SCAN+rVV10 had the right sign in 3, and was off by 0.45 eV (55%) on average. One reference was measured in supercritical CO₂, and one is our slope through two measured rates. No barrier of a metal precursor, or on a nitride, was checked. As a rough test of energies, one molecule's ligand exchanges in r²SCAN+rVV10 released this share of a whole cycle's measured heat, which includes the film's condensation: 72% for Al₂O₃. RPBE has no dispersion term, so can put a state that dispersion binds, as it does a large adsorbed molecule, far too high. The methods' agreement is therefore also counted without it."], "members": [{"member": "Sn(iPr)(NMe₂)₃", "note": "Its own record lists a doubt. In RPBE another of its products lies lower. Its largest rise ends at a product far above its lowest.", "r²SCAN+rVV10": -2.22, "HSE06-D3(BJ)": -2.13, "rev-vdW-DF2": -1.7, "RPBE": 0.14}, {"member": "Sn(tBu)(NMe₂)₃", "note": "In RPBE another of its products lies lower.", "r²SCAN+rVV10": -2.4, "HSE06-D3(BJ)": -2.29, "rev-vdW-DF2": -1.91, "RPBE": 0.06}, {"member": "SnMe(NMe₂)₃", "r²SCAN+rVV10": -2.02, "HSE06-D3(BJ)": -1.97, "rev-vdW-DF2": -1.63, "RPBE": -0.23}], "agreement": {"margin": 0.03, "all methods but RPBE": {"on_each_member's_sign": {"agree": 3, "disagree": 0}, "on_each_pair's_order": {"agree": 3, "disagree": 0}}, "all methods": {"on_each_member's_sign": {"agree": 1, "disagree": 2}, "on_each_pair's_order": {"agree": 1, "disagree": 2}}, "HSE06-D3(BJ) against r²SCAN+rVV10": {"on_each_member's_sign": {"agree": 3, "disagree": 0}, "on_each_pair's_order": {"agree": 3, "disagree": 0}, "mean_difference": 0.0833, "mean_absolute_difference_as_percent_of_the_mean_size": 3.8, "mean_absolute_difference_in_changes_between_members_as_percent_of_their_mean_size": 15.8}, "rev-vdW-DF2 against r²SCAN+rVV10": {"on_each_member's_sign": {"agree": 3, "disagree": 0}, "on_each_pair's_order": {"agree": 3, "disagree": 0}, "mean_difference": 0.467, "mean_absolute_difference_as_percent_of_the_mean_size": 21.1, "mean_absolute_difference_in_changes_between_members_as_percent_of_their_mean_size": 34.2}, "RPBE against r²SCAN+rVV10": {"on_each_member's_sign": {"agree": 1, "disagree": 2}, "on_each_pair's_order": {"agree": 1, "disagree": 2}, "mean_difference": 2.2, "mean_absolute_difference_as_percent_of_the_mean_size": 99.5, "mean_absolute_difference_in_changes_between_members_as_percent_of_their_mean_size": 176.3}}}]}